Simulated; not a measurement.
{"formula": "TiAsS", "space_group": "Immm", "property": "plasma frequency and Fermi velocity", "method": {"name": "r²SCAN", "program": "The DFT code and BoltzTraP2 26.3.1", "known_error": "In our tests on 28 metals, its plasma frequencies missed the measured ones by 13% in the median and were mostly too high, most of all in the magnets Fe and FeSn, at 1.7 and 2.6 times the measured."}, "notes": ["BoltzTraP2 interpolated the bands from 13936 irreducible k-points. The sums over the Fermi surface are at 300 K, without spin–orbit coupling. The plasma frequency is Drude's, unscreened. All electrons are taken to have one mean free path λ, which isn't calculated. Correlations that make electrons heavier are left out."], "caution": "Some of these results are doubtful; see the notes after them.", "structure": {"cell": {"a": 3.43, "b": 4.977, "c": 11.825}, "sites": [["Ti", "4i", 0, 0, 0.3623], ["As", "4g", 0, 0.2419, 0], ["S", "4j", 0.5, 0, 0.2128]], "relaxed_in": "r²SCAN", "starting_structure": "a calculated one from the Alexandria database"}, "values": {"plasma_frequency_eV": 1.45, "rms_fermi_velocity_1e5_m_per_s": 3.1, "resistivity_times_mean_free_path_1e-16_ohm_m2": 83.4, "lowest_plasma_frequency_eV": 0.71, "highest_plasma_frequency_eV": 2.2, "resistivity_times_mean_free_path_along_best_axis_1e-16_ohm_m2": 39.1, "resistivity_times_mean_free_path_along_worst_axis_1e-16_ohm_m2": 272}, "ground_state": {"method": "r²SCAN", "program": "dft", "energy_above_hull_meV_per_atom": 61, "magnetic_order": "none"}, "notes_on_the_results": {"notes": ["The plasma frequency is 2.20 eV along a, 0.98 along c and 0.71 along b, with a root mean square of 1.45. On their own k-mesh, these sums have 0.14 states per eV and atom at the Fermi level.", "The resistivity times λ is 39.1 × 10⁻¹⁶ Ω m² along a, 149 along c and 272 along b, with a harmonic mean of 83.4.", "In this method it has few carriers, whose number rests on a slight overlap of the bands, so these figures are only rough."]}, "run_times": {"this_property": ["r²SCAN single point with band energies (6 atoms, 480 k-points, bands at 149 k-points): 10 s on 4 vCPUs (AMD EPYC).", "r²SCAN single point with band energies, 16 runs (6 atoms, 480 k-points): from 7 s (bands at 903 k-points) to 25 s (bands at 2,788 k-points) on 16 vCPUs (AMD EPYC), summing to 3.7 min.", "BoltzTraP2, band interpolation and Boltzmann transport, 4 runs (6 atoms, 4 bands): from 3 s (149 irreducible k-points) to 32 s (2,349 irreducible k-points) on 4 vCPUs (AMD EPYC), summing to 46 s.", "BoltzTraP2, band interpolation and Boltzmann transport, 2 runs (6 atoms, 4 bands): 2.4 min (6,581 irreducible k-points) and 13 min (13,936 irreducible k-points) on 32 vCPUs (AMD EPYC).", "Together these used 9.3 vCPU-hours."]}}